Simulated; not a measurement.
{"material": "Pd(111) on NaCl(001) (rock salt structure)", "family": "metal films on oxides and halides", "design": {"metal": "Pd(111)", "substrate": "NaCl(001)"}, "interface": "Pd(111) on NaCl(001) (rock salt structure)", "metal_structure": "fcc", "model": "A clean film on a clean face, at 0 K. It is strained to a common cell with at least six of its atoms to a layer, and never to a smaller one or a multiple of that, even where the two lattices match, so it usually meets the face at many different sites. The work of adhesion is the work to part them, or twice the metal's surface energy if that is less. The contact angle follows from it by the Young–Dupré equation.", "method": "r²SCAN+rVV10 with PAW at 450 eV, in the DFT code. The learned potential PET-MAD searched for the face's reconstruction and the film's placing, and DFT relaxed the lowest that it found, with the ceramic's lower half held and the film's outer layers rigid. There is no dipole correction. Each material's crystal and surface energy, and an insulator's band edges, were calculated once beforehand, and aren't among this design's timed runs.", "check_against_measurements": {"summary": "The work of adhesion was compared with published wetting, mostly read at second hand (Harding 1970, Ogino 1973, Li 1992, Gladkikh 2015, and others). Nearly all is of liquid drops, whose works were divided by 0.78, the median ratio of the liquids' measured tensions to the calculated surface energies. On 46 pairs, changes were 0.73 J/m² off, against 0.84 for predicting none, but changes of substrate alone were no better than predicting none, and Fe, Co and Ni on silica came out about 1 J/m² too low. So the least change is supported only for a change of metal. A single contact angle, fitted to all pairs, does better, at 0.60. Pairs that reacted in the laboratory were left out, though some are allowed here, such as Ti on MgO. The angle was not scored, and the height and the barrier are unchecked. Three pairs that were found later, on Y₂O₃ and BaTiO₃, were missed by 0.4 to 0.6 J/m², and leave those figures nearly as they are. Only 16 of the listed crystals were compared, so the rest are unchecked, as are films of Sb, Bi and compounds.", "properties": {"work of adhesion": {"bar": "missed, with an error in a change of 0.73 J/m² where at most 0.45 was allowed, and 73% of signs right where 80% were needed", "least_change_taken_as_resolved": "0.8 J/m²"}}, "failed": {"a work of adhesion's change between two substrates": "an error in a change of 0.68 J/m², against a bar of 0.45 and 0.60 for predicting no change"}}, "work_of_adhesion_J_per_m2": 0.58, "work_to_part_J_per_m2": 0.58, "work_to_part_before_sides_relax_J_per_m2": 0.6, "work_to_part_by_PET_MAD_J_per_m2": 0.32, "given_back_as_sides_relax_J_per_m2": {"film": 0.01, "ceramic": 0.01}, "contact_angle_degrees": 134, "metal_surface_energy_J_per_m2": 1.89, "ceramic_surface_energy_mean_of_both_faces_J_per_m2": 0.27, "first_layer_above_highest_ceramic_atom_angstrom": 2.75, "first_layer_to_nearest_ceramic_atom": {"Pd–Na": {"least_angstrom": 2.95, "mean_angstrom": 3.28, "film_atoms": 12, "film_atoms_near_the_least": 7, "near_means_within_angstrom": 0.35}, "Pd–Cl": {"least_angstrom": 2.65, "mean_angstrom": 3.25, "film_atoms": 12, "film_atoms_near_the_least": 3, "near_means_within_angstrom": 0.35}}, "in_the_top_angstrom_of_a_cell_of_the_bare_face": "1 Cl and 1 Na", "area_angstrom2": 77.5, "film_principal_strains": [0.0116, -0.0266], "angle_as_laid_between_film_shortest_in_plane_bond_and_face_shortest_repeat_degrees": 14.0, "k_mesh": [5, 2, 1], "electron_barrier_with_HSE06_edges_eV": 3.23, "ceramic_HSE06_gap_on_its_mesh_eV": 6.65, "barrier_range_over_the_middle_atoms_eV": 0.14, "barrier_definition": "The bulk's HSE06 conduction edge, lined up on the electrostatic potential at the slab's middle atoms, less the slab's r²SCAN+rVV10 Fermi level. The range is the span of those atoms' line-ups. That span is between single sites of a thin, relaxed slab, and isn't the mean's error. In 173 test designs the innermost atoms alone moved the mean by at most about 0.25 eV.", "bulk_HSE06_and_r2SCAN_edges_seconds_on_16_CPUs": 3, "structure_relaxed_by_PET_MAD": {"cell_angstrom": [[3.937, 3.937, 0.0], [-7.873, 11.81, 0.0], [0.0, 0.0, 26.332]], "elements": ["Na", "Na", "Na", "Na", "Na", "Cl", "Cl", "Cl", "Cl", "Cl", "Na", "Na", "Na", "Na", "Na", "Cl", "Cl", "Cl", "Cl", "Cl", "Na", "Na", "Na", "Na", "Na", "Cl", "Cl", "Cl", "Cl", "Cl", "Pd", "Pd", "Pd", "Pd", "Pd", "Pd", "Pd", "Pd", "Pd", "Pd", "Pd", "Pd", "Pd", "Pd", "Pd", "Pd", "Pd", "Pd", "Pd", "Pd", "Pd", "Pd", "Pd", "Pd", "Pd", "Pd", "Pd", "Pd", "Pd", "Pd", "Pd", "Pd", "Pd", "Pd", "Pd", "Pd", "Pd", "Pd", "Pd", "Pd", "Pd", "Pd", "Pd", "Pd", "Pd", "Pd", "Pd", "Pd"], "positions_angstrom": [[-1.966, 9.842, 5.595], [-5.903, 9.842, 5.595], [-5.903, 13.779, 5.595], [1.97, 5.905, 5.595], [-1.966, 5.905, 5.595], [-3.935, 7.873, 5.5], [-3.935, 11.81, 5.5], [-7.872, 11.81, 5.5], [0.001, 3.937, 5.5], [0.001, 7.873, 5.5], [-3.937, 7.873, 8.342], [-3.937, 11.81, 8.342], [0.0, 0.0, 8.342], [-0.0, 3.937, 8.342], [-0.0, 7.873, 8.342], [-1.968, 9.842, 8.342], [-5.905, 9.842, 8.342], [1.968, 1.968, 8.342], [1.968, 5.905, 8.342], [-1.968, 5.905, 8.342], [-1.988, 9.855, 11.145], [-5.913, 9.845, 11.143], [-5.913, 13.791, 11.137], [1.957, 5.913, 11.124], [-1.969, 5.912, 11.138], [-3.926, 7.859, 11.224], [-3.964, 11.836, 11.186], [-7.886, 11.831, 11.181], [-0.011, 3.948, 11.248], [0.005, 7.879, 11.176], [-2.722, 14.476, 14.076], [-2.068, 11.849, 14.063], [-9.275, 21.03, 14.093], [-6.67, 20.376, 14.02], [-5.998, 17.751, 14.109], [-5.34, 15.133, 14.039], [-0.741, 16.434, 13.993], [-0.092, 13.824, 14.065], [-7.326, 23.022, 13.96], [-4.683, 22.359, 14.031], [-4.036, 19.729, 13.931], [-3.379, 17.094, 14.03], [-2.217, 15.954, 16.326], [-1.573, 13.326, 16.34], [-8.779, 22.509, 16.332], [-6.168, 21.855, 16.287], [-5.495, 19.239, 16.32], [-4.848, 16.6, 16.349], [-4.202, 13.97, 16.328], [0.403, 15.286, 16.339], [-6.819, 24.468, 16.334], [-8.123, 19.875, 16.348], [-3.549, 21.183, 16.324], [-2.884, 18.571, 16.296], [-1.741, 17.432, 18.585], [-1.085, 14.807, 18.585], [-0.429, 12.183, 18.585], [-5.678, 23.336, 18.585], [-5.022, 20.712, 18.585], [-4.366, 18.088, 18.585], [-3.71, 15.463, 18.585], [-3.054, 12.839, 18.585], [-2.398, 10.214, 18.585], [-7.646, 21.368, 18.585], [-6.99, 18.744, 18.585], [-6.334, 16.119, 18.585], [-2.616, 14.37, 20.832], [-1.96, 11.745, 20.832], [-9.177, 20.931, 20.832], [-6.553, 20.274, 20.832], [-5.897, 17.65, 20.832], [-5.24, 15.026, 20.832], [-0.648, 16.338, 20.832], [0.008, 13.714, 20.832], [-7.209, 22.899, 20.832], [-4.584, 22.243, 20.832], [-3.928, 19.618, 20.832], [-3.272, 16.994, 20.832]]}, "structure_relaxed_by_DFT": {"cell_angstrom": [[3.937, 3.937, 0.0], [-7.873, 11.81, 0.0], [0.0, 0.0, 26.332]], "elements": ["Na", "Na", "Na", "Na", "Na", "Cl", "Cl", "Cl", "Cl", "Cl", "Na", "Na", "Na", "Na", "Na", "Cl", "Cl", "Cl", "Cl", "Cl", "Na", "Na", "Na", "Na", "Na", "Cl", "Cl", "Cl", "Cl", "Cl", "Pd", "Pd", "Pd", "Pd", "Pd", "Pd", "Pd", "Pd", "Pd", "Pd", "Pd", "Pd", "Pd", "Pd", "Pd", "Pd", "Pd", "Pd", "Pd", "Pd", "Pd", "Pd", "Pd", "Pd", "Pd", "Pd", "Pd", "Pd", "Pd", "Pd", "Pd", "Pd", "Pd", "Pd", "Pd", "Pd", "Pd", "Pd", "Pd", "Pd", "Pd", "Pd", "Pd", "Pd", "Pd", "Pd", "Pd", "Pd"], "positions_angstrom": [[-1.966, 9.842, 5.595], [-5.903, 9.842, 5.595], [-5.903, 13.779, 5.595], [1.97, 5.905, 5.595], [-1.966, 5.905, 5.595], [-3.935, 7.873, 5.5], [-3.935, 11.81, 5.5], [-7.872, 11.81, 5.5], [0.001, 3.937, 5.5], [0.001, 7.873, 5.5], [-3.937, 7.873, 8.342], [-3.937, 11.81, 8.342], [0.0, 0.0, 8.342], [0.0, 3.937, 8.342], [0.0, 7.873, 8.342], [-1.968, 9.842, 8.342], [-5.905, 9.842, 8.342], [1.968, 1.968, 8.342], [1.968, 5.905, 8.342], [-1.968, 5.905, 8.342], [-1.976, 9.847, 11.155], [-5.903, 9.84, 11.154], [-5.9, 13.775, 11.155], [1.969, 5.906, 11.127], [-1.968, 5.907, 11.153], [-3.919, 7.852, 11.207], [-3.949, 11.822, 11.168], [-7.881, 11.822, 11.142], [-0.005, 3.94, 11.251], [0.009, 7.87, 11.142], [-2.722, 14.473, 14.04], [-2.069, 11.847, 14.022], [-9.278, 21.028, 14.063], [-6.671, 20.37, 13.997], [-5.998, 17.747, 14.079], [-5.336, 15.131, 14.012], [-0.745, 16.432, 13.971], [-0.095, 13.82, 14.024], [-7.326, 23.016, 13.928], [-4.683, 22.356, 14.006], [-4.035, 19.723, 13.901], [-3.381, 17.086, 14.004], [-2.218, 15.956, 16.284], [-1.572, 13.326, 16.293], [-8.78, 22.514, 16.286], [-6.173, 21.861, 16.249], [-5.494, 19.243, 16.275], [-4.844, 16.598, 16.308], [-4.203, 13.97, 16.287], [0.4, 15.29, 16.295], [-6.823, 24.469, 16.288], [-8.122, 19.875, 16.308], [-3.552, 21.183, 16.28], [-2.89, 18.578, 16.257], [-1.741, 17.432, 18.541], [-1.085, 14.808, 18.541], [-0.429, 12.183, 18.541], [-5.678, 23.337, 18.541], [-5.022, 20.713, 18.541], [-4.366, 18.088, 18.541], [-3.71, 15.464, 18.541], [-3.054, 12.839, 18.541], [-2.398, 10.215, 18.541], [-7.646, 21.369, 18.541], [-6.99, 18.744, 18.541], [-6.334, 16.12, 18.541], [-2.616, 14.37, 20.788], [-1.96, 11.746, 20.788], [-9.177, 20.931, 20.788], [-6.553, 20.275, 20.788], [-5.897, 17.651, 20.788], [-5.24, 15.026, 20.788], [-0.648, 16.338, 20.788], [0.008, 13.714, 20.788], [-7.209, 22.9, 20.788], [-4.584, 22.243, 20.788], [-3.928, 19.619, 20.788], [-3.272, 16.995, 20.788]]}, "run_times": ["search of a film's placings with PET-MAD (78 atoms): 42 s on 16 vCPUs (AMD EPYC).", "r²SCAN+rVV10 relaxation of a slab, 5 runs (30 to 78 atoms): 28 to 123 s each on 16 vCPUs (AMD EPYC).", "r²SCAN+rVV10 levels of a slab (78 atoms): 78 s on 16 vCPUs (Intel Xeon)."]}